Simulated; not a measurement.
{"formula": "Sr2ZnSbP", "space_group": "P2_1/m", "property": "point defect", "of": {"defect": "Sb on P's site"}, "method": {"name": "HSE06 supercell at one k-point, with the atoms held where r²SCAN+rVV10 left them after a search in PBEsol, and corrected for its size", "program": "VASP 6.6.1, with our DFT code for the band gap and the permittivities, and pydefect 0.10.1 for the correction"}, "notes": ["Charges from +2 to −2 were calculated, in a supercell of 50 atoms whose images lie 11.1 Å apart. There, at one mean-value k-point, away from Γ, VASP relaxed 15 defect structures with PBEsol, and then, with r²SCAN+rVV10, the best at each charge that the defect held. A relaxation stops, often at its first step in the second functional, once it is predicted to gain under 4 meV more in the first or 8 meV in the second, and that gain is counted. One that runs out of steps may have up to 50 meV left. The size correction (after Kumagai and Oba) uses a static permittivity of 12.8 to 18.1 by axis.", "An electron that might trap itself beside it wasn't sought. Only the nearest neighbours are listed, so longer bonds may be left out.", "The remaining notes are on the crystal's structure and ground state.", "Without spin–orbit coupling, a narrow gap in r²SCAN+rVV10 of a compound of Sb, Te, Hg or Tl can be too wide as well as too narrow."], "values": {"host_band_gap_eV": 0.99, "stable_charges": [0], "transition_levels": []}, "structure": {"cell": {"a": 7.528, "b": 4.423, "c": 9.309, "beta": 106.76}, "sites": [["Sr", "2e", 0.1894, 0.25, 0.3951], ["Sr", "2e", 0.2263, 0.25, 0.9698], ["Zn", "2e", 0.5143, 0.25, 0.7379], ["Sb", "2e", 0.6901, 0.25, 0.3018], ["P", "2e", 0.8259, 0.25, 0.8234]], "relaxed_in": "r²SCAN+rVV10", "starting_structure": "a calculated one from the Alexandria database"}, "ground_state": {"method": "r²SCAN+rVV10", "program": "our DFT code", "energy_above_hull_meV_per_atom": 9, "magnetic_order": "none"}, "notes_on_the_results": {"notes": ["VASP then ran HSE06 on two of the defect's structures and on the perfect cell, with the atoms held. Those are the states that were stable in r²SCAN or might become so, and the hybrid hasn't tested any other charge. The valence-band top is the perfect cell's highest level, moved by r²SCAN's step from its k-point to the true top, and the gap of 1.0 eV is HSE06's by our DFT code. These values leave out spin–orbit coupling, which narrows the ground state's gap by 0.03 eV.", "The defect is neutral at every Fermi level, with no level found in the gap. No positive state was found to be stable in the gap (though the crossing (+1/0) lies only 0.32 eV inside the valence band). No negative state was found to be stable in the gap.", "Counting from the valence-band top, the study from r²SCAN+rVV10's energies, in the same gap, has no level in the gap.", "At a charge of 0, it has 1 Zn at 2.50 Å and 5 Sr at 3.10 to 3.18 Å, where P had 1 Zn at 2.25 Å and 5 Sr at 2.93 to 3.03 Å."], "on_the_method": {"known_error": "This sort of defect wasn't checked systematically, but donors' levels deeper than 0.1 eV were 0.3 eV from measured ones on average, and anion vacancies' 0.5 eV."}}, "run_times": {"this_property": ["Our DFT code, r²SCAN single point, 2 runs (10 atoms): 16 s (36 k-points) and 20 s (140 k-points) on 4 vCPUs (AMD EPYC).", "Our DFT code, r²SCAN single point with band energies (10 atoms, 72 k-points, bands at 134 k-points): 14 s on 16 vCPUs (AMD EPYC).", "Our DFT code, r²SCAN single point with band energies, 2 runs (10 atoms, 72 k-points): 12 s (bands at 16 k-points) and 14 s (bands at 15 k-points) on 4 vCPUs (AMD EPYC).", "Our DFT code, HSE06 single point with band energies (10 atoms, 48 k-points, bands at 1 k-point): 1.7 min on 16 vCPUs (Intel Xeon).", "Our DFT code, r²SCAN single point with band energies (10 atoms, 72 k-points, bands at 4 k-points): 16 s on 4 vCPUs (Intel Xeon).", "Our DFT code, r²SCAN DFPT Γ-point phonons, permittivity and Born charges with their ground state (10 atoms, 72 k-points, 216-point k-mesh for the density and further k-points of its own for the field's response): 2.6 min on 16 vCPUs (Intel Xeon).", "pydefect, finite-size charge corrections, 16 runs: 1 to 2 s each on 4 vCPUs, summing to 26 s.", "Its runs, timed or not, include those on the perfect crystal, and the semilocal search for the defect's structures."]}}